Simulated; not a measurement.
{"formula": "CuBSeS", "space_group": "Cc", "property": "refractive index and optical absorption", "method": {"name": "r²SCAN by independent particles, moved to HSE06's gap, without excitons, local fields, phonons or spin–orbit coupling", "program": "dft", "known_error": "In our tests on 54 crystals with direct gaps over 1.2 eV, it missed the refractive index measured below the gap by 3% on average, while Abbe numbers were about a quarter too high, and absorption near the edge was often only half the measured."}, "notes": ["The onsets share the error of HSE06's gap. In our tests on 80 compounds of Cu or Ag, HSE06 missed the measured gap by 0.35 eV on average, and was usually too narrow.", "The remaining notes are on the crystal's structure and ground state.", "r²SCAN puts Cu's and Ag's filled d levels too high, so such a compound's gap is typically 0.6 to 1.1 eV too narrow, and can close."], "structure": {"cell": {"a": 7.272, "b": 7.271, "c": 5.847, "beta": 127.09}, "sites": [["Cu", "4a", 0, 0.1372, 0], ["B", "4a", 0.0228, 0.385, 0.5012], ["Se", "4a", 0.1649, 0.1478, 0.7501], ["S", "4a", 0.1161, 0.4019, 0.2517]], "relaxed_in": "r²SCAN", "starting_structure": "a calculated one from the Open Quantum Materials Database"}, "values": {"refractive_index_at_long_wavelengths": 2.77, "electronic_permittivity": 7.69, "refractive_index_at_589_nm": 2.96, "refractive_index_at_589_nm_by_polarisation": {"along c": 2.89, "along b": 2.97, "perpendicular to the bc plane": 3.02}, "birefringence_at_long_wavelengths": 0.098, "birefringence_at_589_nm": 0.125, "abbe_number": null, "onset_of_direct_absorption_at_1_per_μm_eV": 3.12, "onset_above_band_gap_eV": 0.75, "onset_of_direct_absorption_at_10_per_μm_eV": 3.61, "direct_absorption_at_589_nm_per_μm": 0, "efficiency_of_an_ideal_solar_cell_0.5_μm_thick_by_direct_absorption_percent": 2.9}, "ground_state": {"method": "r²SCAN", "program": "dft", "energy_above_hull_meV_per_atom": 35, "magnetic_order": "none"}, "notes_on_the_results": {"notes": ["Every transition is moved up by 0.72 eV, which makes the least direct gap 2.37 eV, as in HSE06. That is also its band gap.", "The transition across r²SCAN's least direct gap, at Γ, is forbidden or nearly so: its Kane energy 2|p|²/m is under 0.01 eV. The first transition at that point whose mean Kane energy is 1 eV or more lies 1.27 eV higher.", "Direct absorption that is under 1 per μm, but can still matter in a thick piece, begins at the least direct gap of 2.37 eV.", "Some polarisation reaches 1 per μm at 3.09 eV, and at 3.26 eV all of them do, a spread of 0.17 eV.", "Up to 9 eV, the mean ε₂, smoothed, has peaks of 12 at 4.4 eV and 9.8 at 7.9 eV.", "The mean index rises by 0.1620 from 656 to 486 nm, for an Abbe number of 12.1, which doesn't count, since the crystal absorbs at or near those wavelengths.", "Sunlight (AM1.5G) offers 7.9 mA/cm² above the band gap of 2.37 eV, of which a film 500 nm thick on a mirror, with no reflection at its front, absorbs 1.6. With only the radiative loss of a perfect absorber with that gap, a film's efficiency would be 2.9%."]}, "run_times": {"this_property": ["HSE06 single point with band energies (8 atoms, 75 k-points, bands at 2 k-points): 99 s on 16 vCPUs (AMD EPYC).", "r²SCAN single point with independent-particle optics, 2 runs (8 atoms, 128 k-points): 16 s (1 k-point for the optics, 13 empty bands) and 6.8 min (27 empty bands) on 4 vCPUs (AMD EPYC).", "Together these used 55 vCPU-minutes."]}}